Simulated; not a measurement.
{"formula": "C9H16Cl2NO8Pr", "space_group": "P-1", "property": "effective masses", "method": {"name": "r²SCAN+rVV10 without spin–orbit coupling or phonons, as the bare bands' conductivity masses, averaged over each edge's carriers at 300 K", "program": "Our DFT code and BoltzTraP2 26.3.1"}, "notes": ["A carrier's mass is the harmonic mean over directions.", "The distance to the next band is the least at one k-point, among the states within 0.1 eV of the edge.", "A density-of-states mass gives the effective density of states at 300 K, and can lie under the conductivity mass where a band isn't parabolic.", "Real 4f levels, which are left out, can lie within the gap, and then take the place of a band edge.", "Values are capped at 50 mₑ. A heavier mass is only rough, and the interpolation's noise can make it far too light.", "Coordinates of k are in the reciprocal axes of the conventional cell.", "The remaining notes are on the crystal's structure and ground state.", "Pr is calculated as trivalent, with its 4f electrons held in the core, so their moment and levels are left out. Its PAW file is pslibrary's, regenerated with an added f projector that was set by agreement with VASP.", "Pr's filled 4f level can really lie above the anions' bands, and narrow the gap greatly.", "The gap in r²SCAN+rVV10 is usually too narrow, unless a real 4f level lies inside it."], "caution": "Some of these results are doubtful; see the notes after them.", "structure": {"cell": {"a": 7.085, "b": 9.849, "c": 12.046, "alpha": 98.24, "beta": 104, "gamma": 110.04}, "sites": [["N", "2i", 0.1924, 0.4025, 0.298], ["H", "2i", 0.0485, 0.7844, 0.1252], ["H", "2i", 0.1507, 0.2198, 0.3715], ["H", "2i", 0.1376, 0.1249, 0.6584], ["H", "2i", 0.1597, 0.8639, 0.26], ["H", "2i", 0.1906, 0.3902, 0.125], ["H", "2i", 0.2124, 0.3687, 0.5719], ["H", "2i", 0.2134, 0.1198, 0.2158], ["H", "2i", 0.2329, 0.5907, 0.2335], ["H", "2i", 0.2556, 0.2851, 0.7426], ["H", "2i", 0.2865, 0.6404, 0.602], ["H", "2i", 0.303, 0.7549, 0.4297], ["H", "2i", 0.3197, 0.5674, -0.0067], ["H", "2i", 0.3194, 0.9592, 0.5992], ["H", "2i", 0.4419, 0.2829, 0.2406], ["H", "2i", 0.4926, 0.5664, 0.1028], ["H", "2i", 0.4608, 0.0431, 0.3603], ["Pr", "2i", 0.4816, 0.1094, 0.8694], ["C", "2i", 0.0874, 0.7897, 0.8744], ["C", "2i", 0.1497, 0.3118, 0.1787], ["C", "2i", 0.1848, 0.3379, 0.3894], ["C", "2i", 0.2195, 0.422, 0.4996], ["C", "2i", 0.2331, 0.5491, 0.3119], ["C", "2i", 0.2627, 0.5736, 0.5161], ["C", "2i", 0.2802, 0.2173, 0.1827], ["C", "2i", 0.2712, 0.6376, 0.4211], ["C", "2i", 0.3027, 0.1645, 0.0646], ["O", "2i", 0.156, 0.8887, 0.8225], ["O", "2i", 0.1844, 0.7667, 0.966], ["O", "2i", 0.1829, 0.8229, 0.188], ["O", "2i", 0.2317, 0.2018, 0.9738], ["O", "2i", 0.2747, 0.1925, 0.7152], ["O", "2i", 0.3861, 0.6085, 0.079], ["O", "2i", 0.4095, 0.083, 0.0638], ["O", "2i", 0.4166, 0.9478, 0.6669], ["Cl", "2i", 0.1974, 0.9955, 0.4268], ["Cl", "2i", 0.2607, 0.491, 0.8056]], "relaxed_in": "r²SCAN+rVV10", "starting_structure": "a measured one from the Crystallography Open Database"}, "values": {"electron_mass_mₑ": "over 50", "electron_masses_by_direction_mₑ": {"at 8° from a": 34, "at 16° from the normal to the ab plane": "over 50", "at 24° from b": "over 50"}, "electron_density_of_states_mass_mₑ": 16, "effective_density_of_conduction_states_at_300_K_per_cm3": 1.6e+21, "conduction_bottom_at": "zone-boundary point k = (0, 0.5, 0)", "distance_to_the_next_conduction_band_eV": 0.09, "hole_mass_mₑ": 8.1, "hole_masses_by_direction_mₑ": {"along a": 3.4, "at 9° from the normal to the ac plane": 17, "at 17° from c": 48}, "hole_density_of_states_mass_mₑ": 6.7, "effective_density_of_valence_states_at_300_K_per_cm3": 4.4e+20, "valence_top_at": "Γ", "distance_to_the_next_valence_band_eV": 0.03}, "ground_state": {"method": "r²SCAN+rVV10", "program": "our DFT code", "energy_above_hull_meV_per_atom": 125, "magnetic_order_without_4f_moments": "none"}, "notes_on_the_results": {"notes": ["The conduction band comes within 0.02 eV of its bottom at Γ too.", "Electrons, whose edge lies at the zone-boundary point k = (0, 0.5, 0): 33.7 mₑ at 8° from a, 150 at 16° from the normal to the ab plane and 420 at 24° from b, with a harmonic mean of 77. Their band comes within 0.02 eV of that edge at Γ, where the gap counts as direct. Their density-of-states mass, with all bands and valleys, is 16.3 mₑ. At the edge's own wavevector, the next band lies 0.22 eV higher. Among the states within 0.1 eV of the edge, that vertical distance falls to about 0.09 eV."], "on_the_method": {"known_error": "We have no test on bands as narrow as its electrons' and holes', whose masses depend strongly on the functional, and whose real carriers often hop as small polarons."}}, "run_times": {"this_property": ["Our DFT code, r²SCAN+rVV10 single point with band energies, 5 runs (74 atoms, 18 k-points): from 12 s (bands at 1 k-point) to 1.8 min (bands at 320 k-points) on 16 vCPUs (AMD EPYC), summing to 5.2 min.", "BoltzTraP2, band interpolation and Boltzmann transport (74 atoms, 12 bands, 290 irreducible k-points): 4 s on 4 vCPUs (AMD EPYC).", "Together these used 84 vCPU-minutes."]}}